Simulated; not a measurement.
{"material": "amorphous SiO₂/largely crystalline HfO₂ with an oxide layer of 75% Gd and 25% Ra", "family": "dipole layers between amorphous silica and largely crystalline hafnia", "design": {"dopant": "Gd", "codopant": "Ra", "share": 25}, "added_cations_1e14_per_cm2": {"Gd": 5.44, "Ra": 1.81}, "method": "Learned potentials made this structure. NEP89 quenched the two films, and PET-MAD relaxed them, and then, with every mass set to 25 u, melted the middle of the stack at 5000 K, held it at 3200 K for 4.5 ps, cooled it to 1400 K in 9 ps and then to 100 K, and relaxed it. r²SCAN in VASP at 420 eV (PAW, Γ point, dipole correction) then relaxed it for up to 12 steps, towards 0.12 eV/Å. Atoms tagged 0 stayed where the potentials put them, and those tagged 2 moved as one body. A threshold shift is the vacuum step of a blank, which is the same stack with a layer of HfO₂, less this stack's. The learned potential is poor for open 4f shells, so it melted Y in place of Gd, and only the DFT relaxation tells the two apart. There Gd is trivalent, with its 4f electrons held in the core, so their levels are left out of the gap. Our DFT code has no PAW file of Eu, Gd or Yb with 4f in the core, so VASP calculated these cells. The undoped ones are our DFT code's.", "check_against_measurements": "This method missed its check: for six elements, differences between mean shifts were 0.32 V off, where 0.25 was allowed and predicting no change gives 0.44. That supports a large change's direction, and not its size. The other quantities are unchecked. Measured with Gd alone, in other stacks: about −0.35 V from a cap of unknown dose, though +0.11 V without the gate's silicon overlayer (Caraveo-Frescas et al., Applied Physics Letters, 2012). No measured shift was compared for Ra.", "limits": "There is no silicon channel, gate metal or fixed charge, and the layer was put at the interface by hand. The potentials have no explicit long-range electrostatics. PET-MAD's energies favour large dipoles more than r²SCAN's do, so it probably exaggerates differences between layers. The slab's free faces can set its gap. The melt's height is fixed by an assumed volume for each oxide, which the added thickness mostly repeats.", "note": "This is one small glass. Its step scatters from glass to glass by 0.6 to 1.2 V, depending on the layer, so only the mean of many is a prediction. A state's shares are of its weight inside VASP's PAW spheres, and another division would give other shares.", "zero_of_the_shifts": "The blank only adds HfO₂ to HfO₂, which should shift nothing, yet its vacuum step lies 0.26 ± 0.05 V from that of the stack with no layer, for an unknown cause. So the zero of these shifts is unsure by about that much, and those from the blank were mostly more negative than the measured ones.", "threshold_shift_of_all_cells_V": {"mean": -0.665, "standard_error": 0.073, "cells": 128, "mean_from_the_stack_with_no_layer": -0.4}, "r2SCAN": {"vacuum_step_hafnia_less_silica_eV": -1.627, "slab_gap_eV": 3.836, "highest_filled_state_shares": {"Si": 0.0, "O": 0.95, "Hf": 0.0, "Ra": 0.0, "Gd": 0.04}, "lowest_empty_state_shares": {"Si": 0.0, "O": 0.15, "Hf": 0.84, "Ra": 0.0, "Gd": 0.01}, "threshold_shift_V": -0.456, "largest_force_left_eV_per_angstrom": 0.115, "dopants": {"Gd": {"effective_coordination_number": 4.87, "oxygen_bond_angstrom": 2.248, "share_of_its_oxygens_on_Si": 0.62, "share_of_its_oxygens_on_Hf": 0.48}, "Ra": {"effective_coordination_number": 6.16, "oxygen_bond_angstrom": 2.744, "share_of_its_oxygens_on_Si": 0.54, "share_of_its_oxygens_on_Hf": 0.46}}, "Si_O_Si_bridges": 40, "oxygens_on_one_Si": 17, "O_O_bonds": 0}, "structure_from_the_learned_potentials": {"cell_angstrom": [10.5, 10.5, 29.0], "elements": "Si Si Si O O Si O Si O O O O O Si O Si O Si O O O Si O O Si O O O O O Si Si Si O Si Si O Si O O O O Si O Si O O O O O Si Si O O O Si Si O O O Si O O Si O O O O O O O O Hf O O O Hf O O O O O O O O O O O Hf Hf O O O O Hf O Hf Hf Hf Hf Hf O O O O Hf O Hf O Hf Hf O O O O Hf O O Hf O Hf Hf Hf O O Hf Hf O Hf Hf O O O O Hf O O O O O O O O O O Ra Gd O O Gd O Gd O O O Ra O O O Gd Gd Gd O", "tags": "1000001001111010101000100000111111001100000110100011111111101111011010001222122122122221111112211121212112121222112111222112211122122121112212211111111111111111111", "positions_angstrom": [[4.544, 5.436, 11.514], [4.351, 6.326, 8.644], [2.448, 8.462, 7.795], [2.838, 4.144, 5.955], [7.627, 9.33, 5.097], [5.653, 1.527, 7.544], [5.183, 0.661, 8.847], [7.677, 0.293, 5.791], [6.146, 0.677, 6.225], [10.396, 6.457, 14.29], [7.211, 8.871, 10.802], [3.97, 6.233, 10.208], [5.086, 0.962, 14.366], [7.079, 5.138, 5.897], [9.173, 0.967, 9.484], [1.261, 4.443, 6.205], [1.566, 3.868, 10.305], [0.442, 7.311, 6.146], [4.304, 10.385, 11.049], [1.574, 8.473, 6.411], [0.241, 3.421, 5.403], [9.214, 2.897, 5.72], [8.663, 7.23, 12.276], [8.537, 1.519, 5.061], [8.112, 7.9, 5.727], [5.745, 7.101, 8.485], [7.882, 7.853, 7.348], [10.353, 6.924, 7.596], [9.558, 3.858, 9.646], [1.743, 0.079, 10.073], [0.083, 8.159, 8.742], [0.402, 0.517, 9.209], [8.372, 7.777, 10.791], [9.74, 8.23, 10.1], [7.291, 6.694, 8.337], [4.309, 4.074, 6.633], [8.074, 2.427, 14.357], [8.604, 2.521, 15.887], [3.362, 9.729, 8.143], [4.557, 2.524, 6.946], [8.149, 4.062, 5.336], [8.451, 0.153, 7.209], [8.473, 1.536, 8.078], [0.087, 9.74, 8.235], [3.483, 0.297, 9.59], [7.405, 5.312, 7.489], [1.616, 8.008, 9.135], [3.285, 7.091, 7.709], [7.002, 2.208, 8.147], [9.685, 7.836, 5.293], [8.377, 1.69, 12.909], [9.038, 6.132, 13.538], [7.979, 6.505, 9.787], [3.979, 6.226, 12.82], [7.815, 6.446, 14.57], [0.941, 2.119, 13.407], [2.751, 2.991, 10.919], [0.842, 1.968, 8.674], [2.145, 2.159, 12.26], [4.376, 4.826, 8.068], [3.818, 7.046, 14.193], [6.127, 5.36, 11.525], [3.908, 3.924, 11.536], [0.507, 3.538, 9.092], [0.984, 4.418, 7.824], [3.378, 1.961, 9.853], [7.771, 0.207, 12.794], [9.368, 2.627, 7.318], [8.684, 4.085, 16.442], [7.318, 6.586, 5.163], [1.026, 5.926, 5.567], [5.529, 4.662, 5.708], [1.046, 9.87, 19.806], [3.687, 6.288, 22.117], [6.174, 1.042, 23.876], [3.687, 9.788, 22.118], [6.322, 2.82, 19.887], [6.216, 6.289, 21.919], [0.969, 6.284, 21.94], [5.08, 4.569, 20.25], [6.173, 4.54, 23.873], [3.374, 1.034, 23.937], [10.205, 9.651, 18.203], [8.614, 8.036, 23.939], [0.928, 4.535, 23.896], [6.174, 8.045, 23.869], [8.943, 2.781, 22.125], [7.712, 9.61, 18.155], [6.303, 9.744, 19.721], [3.815, 4.375, 17.832], [5.11, 7.985, 20.145], [0.061, 4.539, 20.14], [2.292, 8.474, 19.312], [6.216, 9.795, 21.915], [2.225, 6.286, 23.52], [2.321, 0.905, 20.348], [3.626, 1.219, 18.824], [9.194, 4.696, 18.493], [10.061, 1.033, 22.419], [9.009, 0.819, 18.282], [7.466, 9.786, 23.504], [4.92, 10.184, 18.309], [0.97, 9.786, 21.939], [5.159, 3.84, 15.987], [3.531, 1.289, 16.628], [2.225, 2.784, 23.519], [7.578, 7.96, 20.062], [10.058, 4.533, 22.422], [9.862, 2.786, 18.473], [7.466, 6.286, 23.506], [2.225, 9.786, 23.52], [8.943, 9.784, 22.123], [10.293, 8.077, 20.257], [9.003, 4.708, 12.827], [6.218, 2.784, 21.917], [0.963, 2.581, 19.814], [2.603, 6.564, 15.118], [5.137, 2.611, 18.238], [7.466, 2.783, 23.505], [3.374, 8.036, 23.936], [4.805, 4.538, 22.4], [5.402, 1.896, 16.083], [6.265, 6.301, 19.709], [0.971, 2.78, 21.937], [3.689, 2.787, 22.121], [8.966, 8.013, 18.655], [1.554, 1.896, 16.214], [1.483, 1.081, 18.102], [4.804, 8.039, 22.398], [4.806, 1.038, 22.399], [7.433, 1.753, 16.778], [0.93, 8.037, 23.897], [8.612, 4.533, 23.937], [7.611, 4.398, 19.664], [10.059, 8.036, 22.422], [7.514, 1.192, 19.604], [10.138, 0.963, 20.221], [2.591, 5.882, 18.041], [0.93, 1.037, 23.896], [8.616, 1.032, 23.938], [1.645, 0.912, 14.348], [8.944, 6.285, 22.127], [3.372, 4.537, 23.934], [5.062, 1.101, 20.351], [5.262, 5.885, 17.939], [6.644, 8.582, 13.625], [6.62, 0.442, 10.717], [5.152, 6.902, 15.149], [3.749, 8.66, 13.876], [1.393, 6.486, 19.722], [10.021, 1.722, 12.736], [3.484, 0.182, 13.174], [7.786, 6.368, 18.019], [10.338, 6.344, 18.016], [2.235, 3.693, 16.619], [3.644, 8.228, 17.169], [9.889, 1.567, 16.253], [0.836, 3.278, 14.53], [2.785, 3.222, 19.196], [8.018, 4.397, 11.015], [6.622, 5.557, 16.136], [0.998, 5.382, 15.71], [7.551, 2.345, 11.649]]}, "structure_after_r2SCAN": {"cell_angstrom": [10.5, 10.5, 29.0], "elements": "Si Si Si O O Si O Si O O O O O Si O Si O Si O O O Si O O Si O O O O O Si Si Si O Si Si O Si O O O O Si O Si O O O O O Si Si O O O Si Si O O O Si O O Si O O O O O O O O Hf O O O Hf O O O O O O O O O O O Hf Hf O O O O Hf O Hf Hf Hf Hf Hf O O O O Hf O Hf O Hf Hf O O O O Hf O O Hf O Hf Hf Hf O O Hf Hf O Hf Hf O O O O Hf O O O O O O O O O O Ra Gd O O Gd O Gd O O O Ra O O O Gd Gd Gd O", "tags": "1000001001111010101000100000111111001100000110100011111111101111011010001222122122122221111112211121212112121222112111222112211122122121112212211111111111111111111", "positions_angstrom": [[4.477, 5.318, 11.429], [4.351, 6.326, 8.644], [2.448, 8.462, 7.795], [2.838, 4.144, 5.955], [7.627, 9.33, 5.097], [5.653, 1.527, 7.544], [5.154, 0.643, 8.803], [7.677, 0.293, 5.791], [6.146, 0.677, 6.225], [10.127, 6.227, 14.383], [7.137, 8.666, 10.717], [3.914, 6.202, 10.18], [4.792, 0.571, 14.148], [7.079, 5.138, 5.897], [9.183, 0.948, 9.469], [1.261, 4.443, 6.205], [1.562, 3.83, 10.255], [0.442, 7.311, 6.146], [4.201, 10.164, 10.923], [1.574, 8.473, 6.411], [0.241, 3.421, 5.403], [9.214, 2.897, 5.72], [8.587, 7.136, 12.318], [8.537, 1.519, 5.061], [8.112, 7.9, 5.727], [5.745, 7.101, 8.485], [7.882, 7.853, 7.348], [10.353, 6.924, 7.596], [9.549, 3.779, 9.61], [1.666, 0.026, 10.093], [0.069, 8.122, 8.776], [0.352, 0.489, 9.196], [8.351, 7.644, 10.815], [9.73, 8.134, 10.145], [7.291, 6.694, 8.337], [4.309, 4.074, 6.633], [7.881, 2.177, 14.137], [8.226, 2.07, 15.7], [3.362, 9.729, 8.143], [4.557, 2.524, 6.946], [8.149, 4.062, 5.336], [8.451, 0.153, 7.209], [8.473, 1.536, 8.078], [0.036, 9.69, 8.247], [3.417, 0.227, 9.545], [7.405, 5.312, 7.489], [1.619, 8.01, 9.139], [3.285, 7.091, 7.709], [7.002, 2.208, 8.147], [9.685, 7.836, 5.293], [8.235, 1.469, 12.701], [8.836, 5.936, 13.503], [8.002, 6.404, 9.757], [3.754, 5.968, 12.707], [7.544, 6.144, 14.474], [0.729, 1.926, 13.209], [2.701, 2.908, 10.877], [0.847, 1.92, 8.63], [2.024, 2.112, 12.194], [4.376, 4.826, 8.068], [3.553, 6.752, 14.07], [6.057, 5.338, 11.478], [3.938, 3.776, 11.403], [0.499, 3.494, 9.053], [0.984, 4.418, 7.824], [3.313, 1.859, 9.821], [7.714, -0.037, 12.642], [9.368, 2.627, 7.318], [8.233, 3.595, 16.332], [7.318, 6.586, 5.163], [1.026, 5.926, 5.567], [5.529, 4.662, 5.708], [0.578, 9.348, 19.563], [3.197, 5.749, 21.85], [5.684, 0.503, 23.609], [3.197, 9.249, 21.852], [5.855, 2.279, 19.645], [5.726, 5.75, 21.652], [0.479, 5.745, 21.673], [4.573, 4.045, 19.954], [5.683, 4.001, 23.606], [2.885, 0.496, 23.67], [9.749, 9.14, 17.959], [8.124, 7.497, 23.672], [0.439, 3.996, 23.629], [5.684, 7.506, 23.602], [8.453, 2.242, 21.858], [7.273, 9.1, 17.895], [5.855, 9.255, 19.458], [3.436, 3.886, 17.724], [4.651, 7.469, 19.884], [-0.43, 3.996, 19.931], [1.82, 7.964, 19.114], [5.726, 9.256, 21.648], [1.736, 5.747, 23.253], [1.85, 0.371, 20.104], [3.158, 0.703, 18.577], [8.722, 4.179, 18.304], [9.571, 0.494, 22.152], [8.579, 0.307, 18.035], [6.977, 9.248, 23.237], [4.526, 9.728, 18.061], [0.48, 9.248, 21.672], [4.747, 3.363, 15.823], [3.096, 0.728, 16.386], [1.735, 2.245, 23.252], [7.109, 7.474, 19.81], [9.568, 3.994, 22.155], [9.397, 2.267, 18.272], [6.977, 5.747, 23.239], [1.736, 9.247, 23.253], [8.453, 9.245, 21.856], [9.806, 7.57, 20.019], [8.874, 4.56, 12.69], [5.728, 2.246, 21.65], [0.512, 2.047, 19.57], [2.367, 6.153, 14.961], [4.677, 2.081, 18.013], [6.976, 2.244, 23.238], [2.884, 7.497, 23.669], [4.315, 3.999, 22.133], [4.958, 1.43, 15.895], [5.818, 5.8, 19.464], [0.481, 2.241, 21.67], [3.199, 2.248, 21.854], [8.513, 7.506, 18.42], [1.175, 1.424, 15.99], [1.034, 0.607, 17.879], [4.314, 7.5, 22.131], [4.316, 0.499, 22.132], [7.011, 1.235, 16.476], [0.44, 7.498, 23.63], [8.123, 3.994, 23.67], [7.115, 3.859, 19.437], [9.569, 7.497, 22.155], [7.041, 0.679, 19.323], [9.664, 0.425, 19.97], [2.115, 5.345, 17.754], [0.44, 0.498, 23.63], [8.126, 0.493, 23.671], [1.303, 0.604, 14.066], [8.454, 5.746, 21.86], [2.883, 3.998, 23.668], [4.586, 0.581, 20.11], [4.828, 5.419, 17.726], [6.454, 8.425, 13.667], [6.481, 0.202, 10.642], [4.899, 6.636, 15.007], [3.409, 8.355, 13.778], [0.944, 5.963, 19.483], [9.856, 1.595, 12.43], [3.149, -0.194, 12.937], [7.338, 5.853, 17.855], [9.869, 5.829, 17.834], [1.954, 3.132, 16.487], [3.306, 7.695, 17.035], [9.491, 1.087, 16.061], [0.523, 2.944, 14.444], [2.331, 2.702, 19.03], [7.869, 4.216, 10.879], [6.233, 5.115, 15.873], [0.767, 4.993, 15.683], [7.364, 2.141, 11.491]]}, "run_times": ["melt and quench of 2 cells with the learned potential PET-MAD, 64 runs (163 atoms): 2,218 to 5,334 s each on 4 vCPUs (AMD EPYC, Intel Xeon).", "r²SCAN relaxation in VASP, 128 runs (163 atoms): 1,166 to 4,806 s each on 16 vCPUs (AMD EPYC, Intel Xeon).", "HSE06 single point in VASP, 4 runs (163 atoms): 1,309 to 2,585 s each on 16 vCPUs (AMD EPYC, Intel Xeon)."]}